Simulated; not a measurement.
{"formula": "Sc3MnCo2", "space_group": "P4/mmm", "property": "magnetic ground state among collinear orders", "method": {"name": "r²SCAN", "program": "dft", "known_error": "On metals of V to Ni other than oxides and halides in our tests, it told rightly whether a magnet has a net moment or is an antiferromagnet in 82 of 96, made strong magnets' net moments 14% too large on average, and gave moments to 13 of 22 that have no magnetic order. Its competing phases and elements may have used any of our builds. Put on one zero, their energies agreed within 0.13 meV per atom in nine of ten, but about one magnetic run in fifty ended in another state."}, "notes": ["The moments are spins alone, and a site's is that within a sphere whose radius is about 0.4 of its atom's shortest bond.", "A label such as Sc1 counts that element's sites, in the structure's order.", "The polarisation is averaged over about 0.1 eV.", "Moments that are too large can reverse the polarisation's sign, as they do in iron.", "r²SCAN puts the magnetic metals Cr, Fe and Co too low in energy beside many of their compounds, so one that has been made can seem unstable, most of all where that element is among its competing phases.", "In our tests r²SCAN made most magnetic metals' net moments too large, a few by over half. A weak moment can be several times too large, and even a large one may not be real."], "caution": "Some of these results are doubtful; see the notes after them.", "structure": {"cell": {"a": 3.193, "c": 10.013}, "sites": [["Sc", "1a", 0, 0, 0], ["Sc", "2g", 0, 0, 0.3064], ["Mn", "1d", 0.5, 0.5, 0.5], ["Co", "2h", 0.5, 0.5, 0.1614]], "relaxed_in": "r²SCAN", "starting_structure": "a calculated one from the Alexandria database"}, "values": {"magnetic_order": "ferrimagnetic", "kind_of_order_is_decided_in_this_method": true, "net_moment_μB_per_formula_unit": 1.02, "magnetisation_T": 0.12, "site_moments_μB": {"Sc1": -0.31, "Sc2": -0.19, "Mn": [4.22, -4.22], "Co": [1.32, 1.28]}, "spin_polarisation_at_fermi_level_percent": 42, "list_of_orders": [{"order": "the ground state's order (spins opposed in all of the Mn–Mn pairs at 3.20 Å and all at 9.85 Å)", "energy_meV_per_magnetic_atom": -7.7}, {"order": "parallel spins", "energy_meV_per_magnetic_atom": 0}, {"order": "spins opposed in half of the Mn–Mn pairs at 3.20 Å and none at 9.85 Å", "energy_meV_per_magnetic_atom": 3.4}, {"order": "spins opposed in 1/4 of the Mn–Mn pairs at 3.20 Å and none at 9.85 Å", "energy_meV_per_magnetic_atom": 23}]}, "ground_state": {"method": "r²SCAN", "program": "dft", "energy_above_hull_meV_per_atom": 11}, "notes_on_the_results": {"notes": ["By their coarse meshes of k-points, the list's energies can be several meV off.", "Spins are opposed in all of the Mn–Mn pairs at 3.19 Å and in none of the Co–Co pairs at 3.23 Å.", "This is the lowest state found from 14 collinear starts. The list's distances and energies, per Mn or Co atom, are from rougher runs with fewer k-points, on the structure relaxed from parallel spins. With the two compared states relaxed and with the full k-points, this state lies 16.7 meV per Mn or Co atom below parallel spins. The list leaves out further states."]}}